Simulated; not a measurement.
{"formula": "Ta4Mo3Fe", "space_group": "Pmmm", "property": "electric field gradients and quadrupole couplings", "method": {"name": "r²SCAN", "program": "dft", "known_error": "In our tests on 74 crystals, none a known magnet or with a U, 83 quadrupole couplings lay typically 10% from the measured ones, but small ones can be far off, and in four salts with nearly degenerate d orbitals Fe's Mössbauer splittings were mostly 1.6 to 3 times too large."}, "notes": ["The gradients are for atoms at rest. Vzz is the tensor's principal value of largest size. A coupling is the size of eQVzz/h, for the isotope's tabulated quadrupole moment Q (Stone, IAEA, INDC(NDS)-0833, 2021). A site's number counts its element's sites in the structure's order.", "Spin–orbit coupling is left out, which can move the gradients at and beside Ta. In our tests it moved some heavy elements' by next to nothing, and Bi's in Bi₂Se₃ by over half.", "The gradients are those of the magnetic state, whose order, uneven filling of the orbitals or slight distortion can give a site a gradient or an asymmetry that the structure's symmetry forbids. Where it makes a site's atoms differ, the largest is given. An NQR line leaves out the hyperfine field of that order, which would split it.", "The remaining notes are on the crystal's structure and ground state.", "r²SCAN puts the magnetic metals Cr, Fe and Co too low in energy beside many of their compounds, so one that has been made can seem unstable, most of all where that element is among its competing phases.", "r²SCAN can give a metal moments that are too large, or that the real one lacks, and can choose the wrong order."], "caution": "Some of these results are doubtful; see the notes after them.", "structure": {"cell": {"a": 3.198, "b": 4.499, "c": 8.962}, "sites": [["Ta", "1a", 0, 0, 0], ["Ta", "1c", 0, 0, 0.5], ["Ta", "2r", 0, 0.5, 0.2568], ["Mo", "1f", 0.5, 0.5, 0], ["Mo", "2s", 0.5, 0, 0.2557], ["Fe", "1h", 0.5, 0.5, 0.5]], "relaxed_in": "r²SCAN", "starting_structure": "a calculated one from the Alexandria database"}, "values": {"sites": {"Ta1": {"Vzz_1e21_V_per_m2": null}, "Ta2": {"Vzz_1e21_V_per_m2": 5.09, "asymmetry": 0.32, "isotope": "181Ta", "quadrupole_coupling_size_MHz": 390, "highest_NQR_line_MHz": 82.7}, "Ta3": {"Vzz_1e21_V_per_m2": null}, "Mo1": {"Vzz_1e21_V_per_m2": -1.4, "asymmetry": 0.58, "Vzz_axis": "along c", "isotope": "95Mo", "quadrupole_coupling_size_MHz": 0.744, "highest_NQR_line_MHz": 0.211}, "Mo2": {"Vzz_1e21_V_per_m2": -3.07, "asymmetry": 0.38, "Vzz_axis": "along a", "isotope": "95Mo", "quadrupole_coupling_size_MHz": 1.63, "highest_NQR_line_MHz": 0.477}, "Fe": {"Vzz_1e21_V_per_m2": 1.95, "asymmetry": 0.29}}}, "ground_state": {"method": "r²SCAN", "program": "dft", "energy_above_hull_meV_per_atom": 29, "magnetic_order": "antiferromagnetic"}, "notes_on_the_results": {"notes": ["In 10²¹ V/m², Vzz comes out as −1.9 (asymmetry 0.53) at Ta1 and +2.74 (asymmetry 0.03) at Ta3. That isn't given as a value, since it changes much with the k-points.", "At Mo1, a coarser mesh of k-points changes the gradient by 11%.", "At Mo2, a coarser mesh of k-points changes the gradient by 14%.", "By Löwdin's projections, Mo1's d orbitals hold 5.42 electrons, and dxy + dx²−y² − (dxz + dyz)/2 − dz² is 0.00, with z along the axis of Vzz; Mo2's d orbitals hold 5.46 electrons, and dxy + dx²−y² − (dxz + dyz)/2 − dz² is −0.01, with z along the axis of Vzz. These counts move charge from anions to cations, so they compare only between sites with like neighbours, and to about 0.03 electron. A positive imbalance makes Vzz more positive, but uneven p orbitals, which aren't counted, often outweigh it.", "At Ta2 and Fe, a coarser mesh of k-points may change the gradient by up to a quarter, or by 0.04 × 10²¹ V/m² where it is small."]}, "run_times": {"this_property": ["r²SCAN single point with electric field gradients, 2 runs (16 atoms, spin-polarised): 74 s (320 k-points) and 2.3 min (714 k-points) on 16 vCPUs (AMD EPYC).", "r²SCAN single point (16 atoms, 320 k-points, spin-polarised): 84 s on 16 vCPUs (AMD EPYC).", "Together these used 79 vCPU-minutes."]}}